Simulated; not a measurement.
{"formula": "TaV4W", "space_group": "F-43m", "property": "phonon-limited electrical resistivity", "method": {"name": "Harmonic phonons and their coupling to the electrons by linear response in PBEsol, with spin–orbit coupling, and then the Boltzmann equation, whose result our own script scales to the converged plasma energy", "program": "dft", "known_error": "In our tests on 16 heavy metals it gave 0.6 to 1.3 times the measured resistivities, and typically 0.85 times."}, "notes": ["Ta and V are ordered here on sites with like surroundings, over which a real sample may mix them at random. The resistivity is the ordered model's. Scattering by disorder is left out, and can far outweigh the phonons', so the disordered alloy's may be many times higher.", "The mesh of phonons stands for a supercell 12 Å wide. The electrons' smearing of 0.4 eV, with which the phonons were calculated, can hide a weak charge-density wave. For the sums over the Fermi surface, the phonons and their coupling were interpolated onto a much denser mesh.", "The wire is a square one along an edge of the cubic cell, whose walls scatter every electron diffusely. Wires in other directions may differ: in our two tests on cubic metals, they gave up to 7% more in NiAl, and about twice as much in ReO₃.", "In our tests on 19 superconductors, which were without spin–orbit coupling, λ in PBEsol missed the value inferred from experiment by a factor of 1.4 on average.", "It's in PBEsol since we don't run r²SCAN's linear response with spin–orbit coupling."], "caution": "Some of these results are doubtful; see the notes after them.", "values": {"resistivity_300K_microohm_cm": 13, "resistivity_rise_300K_percent_per_K": 0.41, "resistivity_77K_microohm_cm": 1.1, "resistivity_of_8nm_wire_along_best_of_three_axes_300K_microohm_cm": 42, "current_weighted_mean_free_path_300K_nm": 17, "drude_lifetime_300K_fs": 30, "electronic_thermal_conductivity_by_wiedemann_franz_300K_W_per_m_K": 55, "plasma_energy_eV": 3.5, "root_mean_square_fermi_speed_1e6_m_per_s": 0.49, "states_of_both_spins_at_fermi_level_per_eV_per_atom": 0.27, "electron_phonon_coupling_lambda": 0.14, "transport_electron_phonon_coupling": 0.15, "phonon_energy_below_which_half_of_the_transport_coupling_lies_meV": 32, "phonon_energy_below_which_half_of_the_resistivity_at_77K_lies_meV": 16}, "structure": {"cell": {"a": 7.029}, "sites": [["Ta", "4a", 0, 0, 0], ["V", "16e", 0.625, 0.625, 0.625], ["W", "4c", 0.25, 0.25, 0.25]], "relaxed_in": "r²SCAN", "starting_structure": "a calculated one from the Open Quantum Materials Database"}, "ground_state": {"method": "r²SCAN", "program": "dft", "energy_above_hull_meV_per_atom": 0, "magnetic_order": "none"}, "notes_on_the_results": {"notes": ["The values aren't for the structure given, but for the one to which it relaxes again in PBEsol without spin–orbit coupling, where its volume is 1.9% smaller.", "In μΩ cm, the resistivity is 1207 times the transport coupling, λ_tr, over the square of the plasma energy in eV, times 0.89 for how fully 300 K excites the phonons, and times 0.99 for the rest: the current favours the states that scatter least, and the bands change within kT of the Fermi level. The rise with temperature and the value at 77 K are by Ziman's formula, which at 77 K lay 10 to 80% above the full Boltzmann equation in our tests.", "The mean free path isn't scaled to the converged plasma energy, and its convergence with the mesh for the Fermi surface wasn't checked. With an eighth of the points on the mesh for the Fermi surface, the resistivity comes out 2% lower, and the wire's differs by 1%. The full mesh's density of states is within 3% of the converged one. The phonons' own mesh wasn't refined. At q = (0.5, 0.5, 0.5) in the reciprocal axes of the cell that is given, where a distortion would double the primitive cell, the phonons are merely interpolated, so an instability there could be missed."]}, "run_times": {"this_property": ["PBEsol single point, 2 runs (6 atoms): 6 s (5×5×5 k-mesh) and 11 s (1,024 k-points) on 4 vCPUs (Intel Xeon).", "PBEsol relaxation (6 atoms, 432 k-points, 5 steps): 14 s on 4 vCPUs (Intel Xeon).", "PBEsol+SOC DFPT electron–phonon coupling with its ground state, Boltzmann resistivity and Eliashberg equations (6 atoms, 432 k-points, 16-point q-mesh, 8,192-point fine k- and q-mesh): 19 min on 60 vCPUs (AMD EPYC).", "Together these used 19 vCPU-hours."]}}